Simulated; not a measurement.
{"formula": "C14H8N2O4", "space_group": "Pc", "property": "Bader charges", "method": {"name": "r²SCAN+rVV10, with Bader's analysis of the density", "program": "our DFT code", "known_error": "In our tests on over 100 crystals, our DFT code's and VASP's mean charges of an element differed by 0.01 e in the median, and by about 0.3 e at most, in perchlorates, where our DFT code's match a calculation with all the electrons."}, "notes": ["Sites are numbered by element in the order of the structure's list, and are given only where an element's atoms differ by 0.05 e or more.", "A Bader charge is not an oxidation state: in a salt it's usually smaller, and in an alloy it also counts how the atoms share the space.", "Our own script averages the atoms' charges, and gives any maximum of the density on a bond between two like atoms of a non-metal or metalloid to those atoms.", "The remaining notes are on the crystal's structure and ground state.", "In a crystal of molecules, the gap in r²SCAN+rVV10 was typically 35 to 45% narrower than by G₀W₀ in our tests."], "structure": {"cell": {"a": 6.598, "b": 3.601, "c": 23.713, "beta": 101.1}, "sites": [["C", "2a", 0, 0.0423, 0], ["C", "2a", 0.0631, -0.0162, 0.563], ["C", "2a", 0.0983, 0.0889, 0.6793], ["C", "2a", 0.2466, 0.1177, 0.0983], ["C", "2a", 0.262, 0.06, 0.1572], ["C", "2a", 0.3556, 0.1051, 0.3652], ["C", "2a", 0.4424, 0.2537, 0.3214], ["C", "2a", 0.4749, 0.053, 0.4197], ["C", "2a", 0.6518, 0.3395, 0.3332], ["C", "2a", 0.683, 0.1519, 0.4305], ["C", "2a", 0.7317, 0.23, 0.5367], ["C", "2a", 0.7755, 0.2923, 0.3871], ["C", "2a", 0.9005, 0.1371, 0.585], ["C", "2a", 0.9134, 0.1903, 0.6433], ["H", "2a", 0.1133, 0.1304, 0.7252], ["H", "2a", 0.1942, 0.027, 0.357], ["H", "2a", 0.3719, 0.2382, 0.0809], ["H", "2a", 0.3517, 0.3033, 0.279], ["H", "2a", 0.4038, 0.1342, 0.1862], ["H", "2a", 0.4067, 0.0655, 0.9536], ["H", "2a", 0.787, 0.3073, 0.6606], ["H", "2a", 0.9356, 0.3759, 0.3952], ["O", "2a", 0.0906, 0.176, 0.9651], ["O", "2a", 0.5697, 0.3867, 0.5369], ["O", "2a", 0.6306, 0.4081, 0.7429], ["O", "2a", 0.9338, 0.4614, 0.7968], ["N", "2a", 0.7454, 0.4994, 0.2879], ["N", "2a", 0.8, 0.1124, 0.4865]], "relaxed_in": "r²SCAN+rVV10", "starting_structure": "a measured one from the Crystallography Open Database"}, "values": {"mean_charges_e": {"C": 0.24, "H": 0.11, "O": -0.85, "N": -0.47}, "charges_of_unlike_sites_e": {"C1": 1.45, "C2": -0.05, "C3": -0.03, "C4": 0.01, "C5": -0.02, "C6": 0.01, "C7": 0.01, "C8": 0.0, "C9": 0.22, "C10": 0.39, "C11": 1.45, "C12": 0.03, "C13": -0.05, "C14": 0.0, "H1": 0.08, "H2": 0.1, "H3": 0.13, "H4": 0.1, "H5": 0.09, "H6": 0.15, "H7": 0.11, "H8": 0.15, "O1": -1.2, "O2": -1.2, "O3": -0.5, "O4": -0.49, "N1": 0.36, "N2": -1.3}, "mean_basin_volumes_Å3": {"C": 9.7, "H": 6.1, "O": 17.8, "N": 9.1}}, "ground_state": {"method": "r²SCAN+rVV10", "program": "our DFT code", "energy_above_hull_meV_per_atom": 346, "magnetic_order": "none"}, "run_times": {"this_property": ["Our DFT code, r²SCAN+rVV10 single point with Bader charges (56 atoms, 80 k-points): 43 s on 16 vCPUs (AMD EPYC)."]}}